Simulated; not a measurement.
{"film": "Rh", "face": "Rh(211)", "precursor": "RhCp(CO)2", "co_reactants": ["NH3"], "abbreviations": {"CpH": "cyclopentadiene, C5H6", "Cp": "cyclopentadienyl, C5H5"}, "about": "A calculated cycle of thermal atomic layer deposition (ALD), in growth on one face of the film itself, so it says nothing of nucleation on another material. Its values are calculated, and use a measurement only where they say so. The precursor and the process may never have been tried, and volatility wasn't calculated. * marks an adsorbed species, (g) a gas and (s) a solid. Formulas show which atoms are joined, and no multiple bonds.", "caveat": "In rev-vdW-DF2's tests of this slab with Cl, CO and an adatom, a finer k-mesh than the energies' moved an energy of adsorption by up to 0.02 eV (1.3%), a wider cell (where the site was the same) by 0.006 eV (0.4%), and more held layers by 0.03 eV (1.7%), where the percentages are of those energies' mean size. The clean slab has no moment in rev-vdW-DF2, but r²SCAN+rVV10 has a magnetic state that is 2 meV an atom lower, which isn't used.", "series": ["Thermal ALD on Rh(211) with NH3, in which the metal's precursor changes", "Thermal ALD on Rh(211) from RhCp(CO)2, in which the co-reactant changes", "Thermal ALD from RhCp(CO)2 and NH3, in which the film or its face changes"], "conditions": "RhCp(CO)2 at 10 Pa for 2 s, then NH3 at 100 Pa for 10 s, each followed by 5 s in vacuum.", "method": {"slab": "The slab was cut from the crystal at rev-vdW-DF2's lattice (a = 3.811 Å), and is 8.4 Å thick, with its lowest 50% of atoms held. It has (111) terraces three atoms wide, between (100) steps.", "dft": "Plane-wave PAW DFT in our DFT code. Each adsorbed fragment and each step was calculated alone on a slab about 11 to 14 Å wide. Learned potentials proposed poses and paths, and rev-vdW-DF2 gave the structures and the adsorbates' harmonic vibrations. r²SCAN+rVV10, optB88-vdW and RPBE are single points on those. optB88-vdW is close kin to rev-vdW-DF2, so their agreement shows little. RPBE has no dispersion, and can leave a molecule unbound on those structures, which acts as a false barrier to its landing, so its kinetics means little for bulky precursors.", "network": "The steps were listed by rule: the loss of each ligand, the scissions of small fragments, chosen transfers of H and of ligands, and the ways to volatile products. A step outside that list may be faster. A metal complex or silane that any of our cycles doses is taken only in the pose in which it lands, even where a step makes it on the face. Some have a form that is lower by 0.2 to about 2 eV, so such a step can be far too slow. A larger ligand breaks down only by the one or two routes that a rough search with the learned potential PET-MAD found easiest, and takes H in one order. That choice matters: for one Ru precursor, adding other cycles' carbon fragments cut the growth 7 to 600 times, and the precursor's own deposition thousands of times.", "rates": "Harmonic transition-state theory, on the adsorbates' own modes less a saddle's lowest, with those under 50 cm⁻¹ raised to that, and ideal gases with their full entropy. There's no tunnelling, and equivalent paths count once. Diffusion and a molecule's landing in its adsorbed state are assumed to have no barrier. An atom joins or leaves a solid, with no barrier, as a bare adatom. On a flat face a lone one usually lies well above the solid, so the last ligand may leave more easily at a real step or island. A metal atom can also do so with one of the face's O, as at a kink, and in a further run with one halogen. Either can give etching, which may or may not be real. Where DFT's layers of a compound film's own elements, or of Al or Zn, gather into islands, atoms also pass straight between those and the solids, which can speed etching as well as growth, though a step's values are a lone adatom's. Other atoms first have to leave theirs.", "simulation": "Our own mean-field rate equations, with 15 sites a nm² and nothing fitted to measurements, ran from the clean face for up to 100 cycles. Residues can go on building up for thousands, so even a growth that isn't marked as still changing may later fall, or stop. By-products never return, one with a metal, Si or B but no C or H leaves no faster than its vapour pressure in that functional allows (where it isn't also a reactant, and the calculated solids and 100 Pa of O2 can make it up; RPBE's is often many powers of ten above the others', and can give false etching), and the face keeps its structure. In a cycle, residues stay on top and block the face, and a solid that their chemical potentials favour is only noted. The precursor was also run by itself, on the steps that all its cycles on this face share, and once more with its metal's carbides, nitrides, oxides and phosphides free to grow and one atomic layer of the film within reach. Any carbon of its own can also become graphite, with no barrier, in a third such run, and in no other. In those three its own O, and its N except on a nitride, are crowded as its other fragments are. No other solid has a surface of its own, so the model can miss the growth of an oxide that ends a real window. The cycles ended sooner only where they repeated exactly, or were very slow to integrate. Any others are marked as still changing if their deposit varied by over 5% plus 0.005 atoms a nm² in the last 30, unless they swing. A swing's mean can depend on the time steps. Bare foreign adatoms that are under 1e-20 a site name no solid, unless the face also holds islands of them, or bare carbon chains.", "crowding": "A fragment's binding weakens as in DFT's layers of it, or of one with the same two or more atoms other than H, and steeply beyond the densest, which a small cell can make too sharp for a large ligand. Any other, and NH3, is raised by the layer's spreading pressure times its van der Waals footprint, and if it's volatile by at most its binding. Any attraction in DFT's layers is left out, unless single atoms gather into islands. A gas with a calculated vapour pressure counts as volatile above 1e-4 Pa, a sharp switch that can itself start or stop the growth. Only this cycle's own layers lend their curves, so another cycle on this face may crowd the same fragment differently. A molecule that may lie on top of the layer takes almost no room, so one that evaporates slowly can pile up past a layer. A metal complex's saddle is raised as its reactants are, and any other by the mean of its two sides. There are no hydrogen bonds between unlike species, so NH3 and H2O are hindered too much. In 5678 of our rev-vdW-DF2 calculations of a fragment or a saddle in a layer of another, made after this rule was chosen, the mean rise was 0.52 eV, and 0.80 eV by this rule, whose mean error was 0.50 eV (77% of the rises' mean size). 40% of those layers were of O, CO, Cl or F, and 75% on pure metals. A full layer can jam, since a step's products need their whole size in it, which can give a false lack of growth. Growth can be very sensitive to those sizes: making one residue 7% smaller cut one cycle's a hundredfold, and giving fragments that differ only in H their own sizes, in place of one, moved some onsets by over 200 K, in several functionals alike. The model also assumes that H crowds only H, that bare metal atoms crowd only each other, that a co-reactant's own O, N, halogen, Si, B, Al or Zn species crowd only each other (but for O beside a halide or oxide precursor), and that all the rest crowd each other. In DFT's layers those groups do crowd each other. The assumption stands in for a real layer's defects and for reactions on top of it, so the groups' amounts can add up to more than a real face holds. One further run has a single group. Where a layer was calculated in two cells, and its lone fragment binds more strongly in the wider one than in the narrower, that gain is left out, as is any smaller repulsion."}, "checks_against_measurements": ["This model missed our pass mark against published processes (70% of each outcome right, and temperatures within 50 K, better than guessing their median and 75% in order). So did an earlier version, whose cases guided its changes. It ran at its own doses, on flat faces, and is fitted to no case, but wasn't built blind to any. Growth counted, self-limited or not, at any temperature that the paper tried, unless one foreign solid stayed favoured. The figures are rev-vdW-DF2's. Its new cases are too few for a pass. Of 6 processes that grew the metal, it grew it in 3, but all of those are just old cases with one more dose. In 6 that grew an oxide or a nitride, it grew no metal, but nothing else either. For 7 precursors, its temperatures of decomposition were a mean 219 K from the published ones (42% of the absolute temperature; +162 K with its sign), or 120 K (23%; +40 K) if their carbon can become graphite, against 85 K for guessing their median. Many of the published ones are only upper bounds, and one is disputed. On the old cases, which are no test of the changes, it grew the metal in 19 of the 24 that did (RPBE in 4, and rev-vdW-DF2 in 2 if every adsorbate crowds every other), and wrongly in 3 of the 11 that didn't. It was off by 78 K (16%; +58 K) in 18 lowest reported temperatures of growth, against 47 K for guessing, and by 267 K (50%; +255 K) in 8 of decomposition, or 126 K (24%; +37 K) with graphite, against 86 K. Temperatures outside 50 to 650 °C count as those ends, and without graphite 9 of the 15 precursors didn't decompose below 650 °C. Most of the processes that grew the metal burn the ligands of Ru, Rh or Ir, and none confirms the model's growth from a chloride, or of a silicide or an aluminide.", "Against the tabulated enthalpies of 26 whole reactions of 12 precursors (halides, carbonyls and RuO₄), for each molecule of precursor, the mean absolute error was 1.57 eV (47% of the mean size) in rev-vdW-DF2, 1.59 (47%) in r²SCAN+rVV10, 1.94 (57%) in optB88-vdW and 1.76 (52%) in RPBE. Every one was too far uphill in every method, so the methods' spread doesn't show this error. VASP repeated three of them in all but RPBE, and was a further 0.05 to 0.36 eV uphill (2% to 13% of the error). In rev-vdW-DF2, 93 differences between them of over 0.3 eV (5.1 on average) were 15% off, and 95% had the right sign. So rev-vdW-DF2 missed our pass mark (0.5 eV and 15%). For 3 that burn two precursors' ligands, the mean absolute error was 5.53 eV (8.9% of the mean size) in rev-vdW-DF2, 4.46 (7.1%) in r²SCAN+rVV10, 5.67 (9.1%) in optB88-vdW and 4.88 (7.8%) in RPBE. So rev-vdW-DF2 missed our pass mark (the same).", "Against 15 barriers of small molecules on Ru, Rh, Ir and NiAl, derived from measurements (three are those of functionals that match molecular beams, one of them RPBE), the mean absolute error was 0.41 eV (46% of the mean size) in rev-vdW-DF2, 0.50 (55%) in r²SCAN+rVV10, 0.35 (39%) in optB88-vdW and 0.16 (18%) in RPBE. On average rev-vdW-DF2 put the 7 from the gas 0.56 eV (77%) too low, the 5 splittings on the surface 0.29 eV (31%) too low and the 3 recombinations 0.28 eV (22%) too high. In rev-vdW-DF2, 29 differences between them of over 0.2 eV (0.87 on average) were 58% off, and 86% had the right sign. So rev-vdW-DF2 missed our pass mark (0.2 eV and 25%, with differences under 50% off and 85% right in sign). RPBE met it. Trends between faces are barely tested. No measured case had a halogen, a precursor or a large ligand, or was on Mo or a silicide.", "Against 9 binding energies of H, O and small molecules on Ru, Rh and Ir, derived from measurements, the mean absolute error was 0.33 eV (29% of the mean size) in rev-vdW-DF2, 0.49 (43%) in r²SCAN+rVV10, 0.33 (29%) in optB88-vdW and 0.29 (25%) in RPBE. In rev-vdW-DF2, all of them were too strong. RPBE's error is mostly that of NH₃ and two alkanes, which it binds too weakly or not at all. In rev-vdW-DF2, 7 differences between them of over 0.2 eV (0.61 on average) were 25% off, and 100% had the right sign. So rev-vdW-DF2 missed our pass mark (0.2 eV and 25%, with differences under 50% off and 85% right in sign). Trends between faces are barely tested. No measured case had a halogen, a precursor or a large ligand, or was on Mo or a compound."], "this_network": {"fragments": 68, "steps": {"with a saddle": 102, "with no saddle on their lowest proposed path": 2, "with an estimated top": 1}, "layers": 18}, "how_steps_are_given": "Each functional's list is the reaction energy and the barrier (electronic, in eV), and log10 of the rate constant per second at 200, 300 and 400 °C. All are for the bare face, and count from reactants that lie apart, so crowding changes them. A rate is the constant times each reactant's coverage, and a landing's is for one site at its dose's pressure. The bonds and the prefactor are rev-vdW-DF2's, and the prefactor goes with the electronic barrier at 300 °C. The lists of fastest steps rank only scissions, chosen transfers and desorption, and not additions or most other reverse steps, which may be faster.", "cycle": {"simulation": "rev-vdW-DF2's at 400 °C", "outcome": "self-limited growth", "its last cycle's balance for each Rh atom, to two figures, without traces but with side reactions, which an endless supply of gas can make huge": "RhCp(CO)2(g) + 75000 NH3(g) → Rh(s) + 0.16 C2H2(g) + 4.7 HCN(g) + 2 CO(g) + 110000 H2(g) + 38000 N2(g)", "route": "One closed route along that cycle's net flows, for one unit of Rh. Others run beside it, so its net reaction needn't be the balance.", "net": {"reaction": "RhCp(CO)2(g) + 5 NH3(g) → Rh(s) + 5 HCN(g) + 2 CO(g) + 15/2 H2(g)", "electronic energy, and free energy at 200, 300 and 400 °C with each gas at 1 bar, in eV": {"rev-vdW-DF2": [11.4, 4.1, 2.96, 1.8], "r²SCAN+rVV10": [12.63, 5.32, 4.18, 3.03], "optB88-vdW": [10.78, 3.47, 2.33, 1.18], "RPBE": [10.85, 3.55, 2.41, 1.25]}, "agreement": "The functionals agree on the sign at 300 °C, where they differ by up to 1.85 eV, or 62% of its mean size.", "by_other_methods": {"about": "Enthalpy at 298 K, partly from measurement. The gases and the solid's free atoms are in each method, in Gaussians, with rev-vdW-DF2's vibrations. The atoms condense by their elements' measured enthalpies of sublimation (CRC Handbook, 2000), and a compound forms from its elements in rev-vdW-DF2. It has no spin–orbit coupling, whose lowering of a heavy atom would put deposition further downhill. No rate or simulation uses it. Against the tabulated enthalpies of 12 reductions of gaseous halides and oxides by H₂, the mean absolute error was 0.46 eV (20% of the mean size) in ωB97M-V, 0.55 (23%) in ωB97M(2) and 0.35 (15%) in CCSD(T). So ωB97M-V missed our pass mark (0.5 eV and 15%). On the 26 reactions by which the slabs' methods were checked, the mean absolute error was 0.72 eV (21% of the mean size) in ωB97M-V, 0.85 (25%) in ωB97M(2) and 0.32 (9.4%) in CCSD(T). On the 3 that burn ligands, the mean absolute error was 1.68 eV (2.7% of the mean size) in ωB97M-V, 1.68 (2.7%) in ωB97M(2) and 0.32 (2.1%) in CCSD(T) (on the 1 that gave a value). No scored case had Rh or Ir.", "enthalpy_at_25_°C_eV": {"CCSD(T)": 8.52, "ωB97M-V": 8.77, "ωB97M(2)": 9.06}}}, "doses": [{"dose": "RhCp(CO)2", "sum": "RhCp(CO)2(g) → Rh(s) + CHCHC* + 2 CO(g) + 3/2 H2(g) + C2*", "steps": [{"step": "RhCp(CO)2(g) → RhCp(CO)2*", "rev-vdW-DF2": [-4.8, 0.0, 3.7, 3.7, 3.7], "r²SCAN+rVV10": [-5.38, 0.0, 3.7, 3.7, 3.7], "optB88-vdW": [-4.64, 0.0, 3.7, 3.7, 3.7], "RPBE": [-2.58, 0.0, 3.7, 3.7, 3.7]}, {"step": "RhCp(CO)2* → RhCp(CO)* + CO*", "rev-vdW-DF2": [-0.29, 0.18, 11.1, 11.4, 11.7], "r²SCAN+rVV10": [-0.33, 0.18, 11.1, 11.4, 11.7], "optB88-vdW": [-0.32, 0.16, 11.3, 11.6, 11.8], "RPBE": [-0.39, 0.13, 11.6, 11.9, 12.1], "bonds_at_the_saddle": "Rh–C 2.52 Å", "log10_prefactor": 13.0}, {"step": "RhCp(CO)* → Rh(Cp)* + CO*", "rev-vdW-DF2": [-0.15, 0.36, 9.3, 9.9, 10.4], "r²SCAN+rVV10": [-0.14, 0.35, 9.4, 10.1, 10.5], "optB88-vdW": [-0.15, 0.37, 9.3, 9.9, 10.4], "RPBE": [-0.25, 0.34, 9.6, 10.2, 10.6], "bonds_at_the_saddle": "Rh–C 2.70 Å", "log10_prefactor": 13.1}, {"step": "Rh(Cp)* → Rh* + (Cp)*", "rev-vdW-DF2": [0.12, 0.44, 8.0, 8.8, 9.4], "r²SCAN+rVV10": [0.14, 0.46, 7.9, 8.7, 9.3], "optB88-vdW": [0.11, 0.43, 8.1, 8.9, 9.5], "RPBE": [0.16, 0.58, 6.6, 7.6, 8.4], "bonds_at_the_saddle": "Rh–C 2.90 Å", "log10_prefactor": 12.7}, {"step": "(Cp)* → cyclo[CCHCHCHCH]* + H*", "rev-vdW-DF2": [0.12, 0.76, 6.8, 8.0, 8.8], "r²SCAN+rVV10": [-0.07, 0.64, 8.1, 9.1, 9.7], "optB88-vdW": [0.25, 0.91, 5.2, 6.7, 7.7], "RPBE": [0.53, 1.18, 2.4, 4.4, 5.7], "bonds_at_the_saddle": "C–H 1.58 Å", "log10_prefactor": 14.7}, {"step": "cyclo[CCHCHCHCH]* → cyclo[CCCHCHCH]* + H*", "rev-vdW-DF2": [0.24, 0.83, 5.5, 6.8, 7.7], "r²SCAN+rVV10": [0.27, 0.91, 4.6, 6.1, 7.1], "optB88-vdW": [0.27, 0.9, 4.8, 6.2, 7.3], "RPBE": [0.31, 0.83, 5.5, 6.8, 7.8], "bonds_at_the_saddle": "C–H 1.57 Å", "log10_prefactor": 14.1}, {"step": "cyclo[CCCHCHCH]* → CCHCHCHC*", "rev-vdW-DF2": [-1.0, 0.44, 9.0, 9.8, 10.3], "r²SCAN+rVV10": [-1.07, 0.44, 9.1, 9.8, 10.4], "optB88-vdW": [-1.0, 0.48, 8.6, 9.4, 10.0], "RPBE": [-1.07, 0.36, 9.9, 10.5, 10.9], "bonds_at_the_saddle": "C–C 1.85 Å", "log10_prefactor": 13.7}, {"step": "CCHCHCHC* → CHCHC* + CHC*", "rev-vdW-DF2": [-0.08, 1.17, 1.4, 3.5, 5.0], "r²SCAN+rVV10": [-0.24, 1.15, 1.6, 3.7, 5.1], "optB88-vdW": [-0.01, 1.24, 0.7, 2.9, 4.4], "RPBE": [-0.09, 1.22, 0.9, 3.0, 4.6], "bonds_at_the_saddle": "C–C 2.01 Å", "log10_prefactor": 13.8}, {"step": "CHC* → C2* + H*", "rev-vdW-DF2": [0.39, 1.05, 3.4, 5.1, 6.4], "r²SCAN+rVV10": [0.32, 1.05, 3.4, 5.2, 6.4], "optB88-vdW": [0.44, 1.11, 2.7, 4.6, 5.9], "RPBE": [0.48, 1.13, 2.5, 4.5, 5.8], "bonds_at_the_saddle": "C–H 1.56 Å", "log10_prefactor": 14.4}, {"step": "CO* → CO(g)", "times": "2", "rev-vdW-DF2": [2.17, 2.17, -6.7, -2.8, -0.1], "r²SCAN+rVV10": [2.37, 2.37, -8.8, -4.5, -1.6], "optB88-vdW": [2.11, 2.11, -6.1, -2.3, 0.3], "RPBE": [1.76, 1.76, -2.3, 0.9, 3.0], "log10_prefactor": 16.3}, {"step": "2 H* → H2*, with no saddle by assumption", "times": "3/2", "note": "Many starts of H2* fell apart as they relaxed on the learned potential PET-MAD, so the simulation lets it split and rejoin with no saddle, beside any path that has one. DFT didn't test that.", "reaction_energy_eV": {"rev-vdW-DF2": 0.54, "r²SCAN+rVV10": 0.6, "optB88-vdW": 0.52, "RPBE": 0.48}}, {"step": "H2* → H2(g)", "times": "3/2", "rev-vdW-DF2": [0.59, 0.59, 8.3, 9.3, 10.0], "r²SCAN+rVV10": [0.75, 0.75, 6.5, 7.8, 8.7], "optB88-vdW": [0.52, 0.52, 9.0, 9.8, 10.4], "RPBE": [0.38, 0.38, 10.5, 11.1, 11.5], "log10_prefactor": 14.4}, {"step": "Rh* → Rh(s)", "reaction_energy_eV": {"rev-vdW-DF2": -0.4, "r²SCAN+rVV10": -0.39, "optB88-vdW": -0.38, "RPBE": -0.34}}]}, {"dose": "NH3", "sum": "CHCHC* + 5 NH3(g) + C2* → 5 HCN(g) + 6 H2(g)", "steps": [{"step": "CHCHC* → CHC* + CH*", "rev-vdW-DF2": [-0.37, 1.21, 0.7, 2.9, 4.4], "r²SCAN+rVV10": [-0.51, 1.26, 0.2, 2.5, 4.1], "optB88-vdW": [-0.24, 1.28, -0.1, 2.3, 3.9], "RPBE": [-0.22, 1.25, 0.3, 2.5, 4.1], "bonds_at_the_saddle": "C–C 1.70 Å", "log10_prefactor": 13.5}, {"step": "NH3(g) → NH3*", "times": "5", "rev-vdW-DF2": [-1.21, 0.0, 5.3, 5.2, 5.2], "r²SCAN+rVV10": [-1.32, 0.0, 5.3, 5.2, 5.2], "optB88-vdW": [-1.2, 0.0, 5.3, 5.2, 5.2], "RPBE": [-0.71, 0.0, 5.3, 5.2, 5.2]}, {"step": "NH3* → NH2* + H*", "times": "5", "rev-vdW-DF2": [-0.35, 0.86, 4.2, 5.6, 6.5], "r²SCAN+rVV10": [-0.43, 0.86, 4.3, 5.6, 6.5], "optB88-vdW": [-0.32, 0.91, 3.7, 5.1, 6.1], "RPBE": [-0.24, 0.97, 3.1, 4.6, 5.7], "bonds_at_the_saddle": "N–H 1.43 Å", "log10_prefactor": 13.1}, {"step": "NH2* → NH* + H*", "times": "5", "rev-vdW-DF2": [0.19, 1.26, 2.0, 4.0, 5.4], "r²SCAN+rVV10": [0.14, 1.29, 1.7, 3.7, 5.2], "optB88-vdW": [0.25, 1.35, 1.1, 3.2, 4.7], "RPBE": [0.34, 1.44, 0.1, 2.4, 4.0], "bonds_at_the_saddle": "N–H 1.55 Å", "log10_prefactor": 15.1}, {"step": "NH* → H* + N*", "times": "5", "rev-vdW-DF2": [-0.13, 1.06, 3.4, 5.1, 6.4], "r²SCAN+rVV10": [-0.22, 1.08, 3.2, 5.0, 6.2], "optB88-vdW": [-0.1, 1.11, 2.9, 4.7, 6.0], "RPBE": [-0.1, 1.09, 3.1, 4.9, 6.2], "bonds_at_the_saddle": "N–H 1.46 Å", "log10_prefactor": 14.5}, {"step": "CHC* → CH* + C*", "times": "2", "rev-vdW-DF2": [-0.02, 1.45, -1.7, 0.9, 2.8], "r²SCAN+rVV10": [-0.16, 1.52, -2.4, 0.3, 2.3], "optB88-vdW": [0.11, 1.52, -2.4, 0.3, 2.3], "RPBE": [0.09, 1.49, -2.1, 0.6, 2.5], "bonds_at_the_saddle": "C–C 1.91 Å", "log10_prefactor": 13.7}, {"step": "CH* → C* + H*", "times": "3", "rev-vdW-DF2": [-0.16, 0.72, 6.8, 7.9, 8.7], "r²SCAN+rVV10": [-0.24, 0.72, 6.8, 7.9, 8.7], "optB88-vdW": [-0.09, 0.81, 5.8, 7.1, 8.0], "RPBE": [-0.11, 0.77, 6.2, 7.5, 8.3], "bonds_at_the_saddle": "C–H 1.37 Å", "log10_prefactor": 14.2}, {"step": "C2* + H* → CHC*", "rev-vdW-DF2": [-0.39, 0.66, 6.0, 7.2, 8.1], "r²SCAN+rVV10": [-0.32, 0.73, 5.3, 6.6, 7.6], "optB88-vdW": [-0.44, 0.67, 5.9, 7.2, 8.0], "RPBE": [-0.48, 0.65, 6.1, 7.3, 8.2], "bonds_at_the_saddle": "C–H 1.56 Å", "log10_prefactor": 13.1}, {"step": "C* + N* → CN*", "times": "5", "rev-vdW-DF2": [0.06, 1.67, -4.6, -1.5, 0.7], "r²SCAN+rVV10": [0.15, 1.82, -6.3, -2.9, -0.5], "optB88-vdW": [-0.04, 1.57, -3.6, -0.7, 1.4], "RPBE": [0.02, 1.58, -3.7, -0.8, 1.3], "bonds_at_the_saddle": "C–N 2.11 Å", "log10_prefactor": 13.1}, {"step": "CN* + H* → HCN*", "times": "5", "rev-vdW-DF2": [0.35, 0.72, 5.3, 6.7, 7.6], "r²SCAN+rVV10": [0.43, 0.78, 4.8, 6.2, 7.3], "optB88-vdW": [0.33, 0.75, 5.1, 6.5, 7.5], "RPBE": [0.38, 0.72, 5.3, 6.7, 7.6], "bonds_at_the_saddle": "C–H 1.49 Å", "log10_prefactor": 13.1}, {"step": "HCN* → HCN(g)", "times": "5", "rev-vdW-DF2": [2.24, 2.24, -6.2, -2.2, 0.7], "r²SCAN+rVV10": [2.55, 2.55, -9.5, -4.9, -1.6], "optB88-vdW": [2.06, 2.06, -4.3, -0.6, 2.0], "RPBE": [1.31, 1.31, 3.6, 6.0, 7.6], "log10_prefactor": 17.5}, {"step": "2 H* → H2*", "times": "6", "rev-vdW-DF2": [0.54, 0.55, 7.6, 8.7, 9.6], "r²SCAN+rVV10": [0.6, 0.6, 6.9, 8.2, 9.1], "optB88-vdW": [0.52, 0.55, 7.7, 8.9, 9.6], "RPBE": [0.48, 0.5, 8.2, 9.3, 10.0], "bonds_at_the_saddle": "H–H 1.06 Å", "log10_prefactor": 13.5}, {"step": "H2* → H2(g)", "times": "6", "values": "as above"}]}]}, "competing_reactions": {"fastest_steps_of_each_reactant_and_ligand": {"RhCp(CO)2*": [{"step": "RhCp(CO)2* → RhCp(CO)* + CO*", "values": "as above"}, {"step": "RhCp(CO)2* → Rh(CO)2* + (Cp)*", "note": "Its lowest proposed path had no saddle. Any further barrier is the height of a pose on that path over the lowest one.", "rev-vdW-DF2": [-0.16, 0.31, 10.7, 11.4, 11.9], "r²SCAN+rVV10": [-0.19, 0.36, 10.1, 10.9, 11.5], "optB88-vdW": [-0.18, 0.23, 11.6, 12.1, 12.5], "RPBE": [-0.25, 0.14, 12.5, 12.8, 13.1], "log10_prefactor": 14.1}, {"step": "RhCp(CO)2* → Rh(cyclo[CCHCHCHCH])(CO)2* + H*", "rev-vdW-DF2": [0.12, 0.51, 8.5, 9.3, 9.9], "r²SCAN+rVV10": [0.08, 0.52, 8.4, 9.2, 9.8], "optB88-vdW": [0.16, 0.56, 8.0, 8.9, 9.5], "RPBE": [0.3, 0.59, 7.6, 8.6, 9.3], "bonds_at_the_saddle": "C–H 1.79 Å", "log10_prefactor": 13.8}, {"step": "RhCp(CO)2* → RhCp(CO)2(g)", "rev-vdW-DF2": [4.8, 4.8, -32.6, -23.7, -17.5], "r²SCAN+rVV10": [5.38, 5.38, -38.8, -28.8, -21.8], "optB88-vdW": [4.64, 4.64, -31.0, -22.3, -16.3], "RPBE": [2.58, 2.58, -9.0, -4.2, -0.8], "log10_prefactor": 18.5}], "NH3*": [{"step": "NH3* + NH* → 2 NH2*", "rev-vdW-DF2": [-0.54, 0.74, 5.1, 6.3, 7.0], "r²SCAN+rVV10": [-0.57, 0.77, 4.8, 6.0, 6.8], "optB88-vdW": [-0.56, 0.71, 5.4, 6.5, 7.2], "RPBE": [-0.59, 0.77, 4.7, 5.9, 6.8], "bonds_at_the_saddle": "N–H 1.25 Å, H–N 1.36 Å", "log10_prefactor": 12.7}, {"step": "NH3* + O* → NH2* + OH*", "rev-vdW-DF2": [-0.46, 0.75, 4.7, 6.0, 6.9], "r²SCAN+rVV10": [-0.56, 0.7, 5.2, 6.4, 7.2], "optB88-vdW": [-0.45, 0.73, 4.9, 6.1, 7.0], "RPBE": [-0.38, 0.86, 3.6, 5.0, 6.1], "bonds_at_the_saddle": "N–H 2.42 Å, H–O 0.99 Å", "log10_prefactor": 12.6}, {"step": "NH3* → NH2* + H*", "values": "as above"}, {"step": "NH3* → NH3(g)", "rev-vdW-DF2": [1.21, 1.21, 2.9, 4.9, 6.3], "r²SCAN+rVV10": [1.32, 1.32, 1.7, 3.9, 5.5], "optB88-vdW": [1.2, 1.2, 3.0, 5.0, 6.4], "RPBE": [0.71, 0.71, 8.3, 9.3, 10.1], "log10_prefactor": 15.6}], "(Cp)*": [{"step": "(Cp)* → cyclo[CCHCHCHCH]* + H*", "values": "as above"}], "CO*": [{"step": "CO* → C* + O*", "rev-vdW-DF2": [0.45, 1.7, -5.8, -2.8, -0.6], "r²SCAN+rVV10": [0.34, 1.67, -5.5, -2.5, -0.4], "optB88-vdW": [0.59, 1.78, -6.7, -3.5, -1.2], "RPBE": [0.75, 2.07, -9.8, -6.0, -3.4], "bonds_at_the_saddle": "C–O 2.04 Å", "log10_prefactor": 12.2}, {"step": "CO* → CO(g)", "values": "as above"}]}, "the_precursor_alone": {"about": "One dose and purge of the precursor on the clean face at 400 °C, in rev-vdW-DF2's simulation.", "gases_given_off_less_taken_up_per_nm2": {"CO(g)": 7.3, "H2(g)": 4.8, "RhCp(CO)2(g)": -3.6, "C2H2(g)": 0.66}, "left_on_each_nm2": {"CHCHC*": 2.9, "C2*": 2.5, "C*": 0.71, "CCHCHCHC*": 0.48}, "one_of_its_routes": "RhCp(CO)2(g) → Rh(s) + CHCHC* + 2 CO(g) + 3/2 H2(g) + C2*", "steps": [{"step": "RhCp(CO)2(g) → RhCp(CO)2*", "values": "as above"}, {"step": "RhCp(CO)2* → RhCp(CO)* + CO*", "values": "as above"}, {"step": "RhCp(CO)* → Rh(Cp)* + CO*", "values": "as above"}, {"step": "Rh(Cp)* → Rh* + (Cp)*", "values": "as above"}, {"step": "(Cp)* → cyclo[CCHCHCHCH]* + H*", "values": "as above"}, {"step": "cyclo[CCHCHCHCH]* → cyclo[CCCHCHCH]* + H*", "values": "as above"}, {"step": "cyclo[CCCHCHCH]* → CCHCHCHC*", "values": "as above"}, {"step": "CCHCHCHC* → CHCHC* + CHC*", "values": "as above"}, {"step": "CHC* → C2* + H*", "values": "as above"}, {"step": "CO* → CO(g)", "times": "2", "values": "as above"}, {"step": "2 H* → H2*, with no saddle by assumption", "times": "3/2", "values": "as above"}, {"step": "H2* → H2(g)", "times": "3/2", "values": "as above"}, {"step": "Rh* → Rh(s)", "values": "as above"}]}, "by_thermodynamics": {"about": "Each reactant's most favourable overall reaction by itself or with the film, whatever its rate, among the calculated solids and this network's gases, by rev-vdW-DF2's free energy at 300 °C.", "RhCp(CO)2": {"reaction": "RhCp(CO)2(g) → Rh(s) + 19/4 C(s) + CO2(g) + 5/4 CH4(g)", "electronic energy, and free energy at 200, 300 and 400 °C with each gas at 1 bar, in eV": {"rev-vdW-DF2": [-3.49, -3.92, -4.01, -4.08], "r²SCAN+rVV10": [-3.61, -4.04, -4.12, -4.2], "optB88-vdW": [-3.52, -3.95, -4.04, -4.11], "RPBE": [-2.49, -2.91, -3.0, -3.07]}, "agreement": "The functionals agree on the sign at 300 °C, where they differ by up to 1.12 eV, or 30% of its mean size."}, "NH3": {"reaction": "NH3(g) → 3/2 H2(g) + 1/2 N2(g)", "electronic energy, and free energy at 200, 300 and 400 °C with each gas at 1 bar, in eV": {"rev-vdW-DF2": [0.84, -0.01, -0.12, -0.24], "r²SCAN+rVV10": [0.99, 0.14, 0.03, -0.09], "optB88-vdW": [0.77, -0.08, -0.19, -0.31], "RPBE": [0.8, -0.05, -0.16, -0.28]}, "agreement": "The functionals disagree on the sign at 300 °C, where they differ by up to 0.22 eV, or 176% of its mean size."}}, "decomposition_in_the_gas": {"method": "Single points in Gaussian bases in our DFT code, on PBE0-D3(BJ) structures, for the single steps that a search with the learned potential OrbMol-v2 found likeliest. Saddles have transition-state theory's rates, and bonds that break without one a ceiling, from rejoining at every collision. The rates are for 10 Pa of the vapour in 100 Pa of N2, and are forward ones alone, so less is lost where the products rejoin. Surfaces, chains and routes of several steps aren't counted, and can be far faster. Against 5 measured rates of silanes' and aluminium alkyls' eliminations at high pressure, the rates were off by a mean factor of 18.1 in ωB97M-V, 19.8 in PBE0-D3(BJ) and 86.0 in r²SCAN-D4. As free-energy barriers, in ωB97M-V, 8 differences between them of over 0.2 eV (0.68 on average) were 29% off, and 100% had the right sign. So ωB97M-V missed our pass mark (tenfold, with differences under 50% off and 85% right in sign). No transition metal's rate was checked, nor the slowing at low pressure. These rates aren't in the simulation.", "RhCp(CO)2": {"fastest_at_400_°C": "RhCp(CO)2 → RhCp(CO) + CO", "log10 of a ceiling on the calculated channels' forward rate per second at 200, 300 and 400 °C": {"ωB97M-V": [-5.1, -1.1, 1.8], "PBE0-D3(BJ)": [-8.3, -3.7, -0.5], "r²SCAN-D4": [-9.8, -5.0, -1.6], "ωB97M(2)": [-7.9, -3.4, -0.2], "CCSD(T)": [-7.0, -2.6, 0.5]}}, "NH3": {"fastest_at_400_°C": "NH3 → NH2 + H", "log10 of a ceiling on the calculated channels' forward rate per second at 200, 300 and 400 °C": {"ωB97M-V": [-38.2, -29.6, -23.6], "PBE0-D3(BJ)": [-36.8, -28.6, -22.7], "r²SCAN-D4": [-36.3, -28.1, -22.3], "ωB97M(2)": [-38.4, -29.8, -23.8], "CCSD(T)": [-37.9, -29.4, -23.5]}}}}, "simulated_growth": {"about": "Simulated every 25 °C. Growth is the metal's atoms a nm² in the last cycle, and counts from 0.15. It's unlimited, as in chemical vapour deposition, if it's over 30 or if a dose of the precursor by itself still deposits over a quarter as much after 200 to 1,900 s of it, on the shared steps, which lack any traps or routes that this cycle's add. That deposit may then still be changing, by tenfold or more. What one reactant deposits otherwise is named at about that share, and etching is a net loss of the metal. Such rates assume an endless supply of gas. Self-limited growth needn't be saturated, since the cycle may clear the residues that stop a reactant by itself. A window is where growth is self-limited, the metal's share of the deposit is within 9 at.% of the film's, the precursor doesn't go on depositing with its residues, and no foreign solid is named. One is named only if it's favoured at the end of every dose (in unlimited growth, of the precursor's), among the elements and the incomplete set of compounds, nearly all binary, that were calculated. The face also has to hold over one atom a nm² of each of its foreign elements, even if only in whole ligands, so a solid may be favoured within a window too. Of several, the one that gains most for each of its atoms is named, though another may be more stable. Where the cycles swing, and no solid passes that test in all of them, one that passes it in over half of them is named. All four functionals put every checked deposition from a halide, a carbonyl or RuO4 too far uphill, by about half of its enthalpy's mean size, so a lack of growth, or etching, may be false even where they agree.", "doubt": "In the model all sites are alike, and each fragment and top has the best place that was found, so on this face every site can act as the step's edge, and the terraces have no paths of their own. As the precursor lands, a ligand already lets go of much of its hold on the metal, so its binding includes that, and its first barriers aren't those of the whole molecule. Whether a search finds such a form is partly chance, and can make similar precursors' binding differ by over 2 eV. The precursor's carbon has no sink in the model's main runs, so any that stays shuts the face, and limits the growth by assumption. A lack of deposition by the precursor alone, or a window's upper end, is therefore no sign that it's stable. In the other limit, if its carbon can also become graphite with no barrier, which may be too easy, the precursor alone first goes on depositing at 350 °C in rev-vdW-DF2. Only bare C atoms and chains become graphite, so any other fragments can jam the face, and delay that by over 100 K. At 325 °C in RPBE the cycles don't settle, but swing, and their mean is given. Such swings need the model's uniform layer, and may not be real. Whether rev-vdW-DF2 has a window rests on which adsorbates are assumed to crowd each other.", "rev-vdW-DF2": {"outcomes": {"50 to 350 °C": "no growth of Rh, with solid C favoured", "375 to 650 °C": "self-limited growth"}, "°C": [100, 150, 200, 250, 300, 350, 400], "Rh in a cycle": [0, 0, 0, 0.0054, 0, 0.021, 3.0], "Rh from the precursor alone, with no sink for its carbon": [0, 0, 0, 0, 0, 0, 0.025], "Rh from the precursor alone, if its residues can form solids, and its carbon graphite, with no barrier": [0, 0, 0.008, 0, 0, 5.7, 5.9], "earlier_cycles_that_did_grow_where_the_last_doesn't,_if_ten_or_more": {"75 °C": 11}, "C left in broken ligands by its first dose": [19, 19, 19, 19, 18, 18, 17], "at_350_°C_where_the_cycles_give_no_growth": {"left_on_each_nm2": {"CHCHC*": 5.5, "N*": 0.58, "C*": 0.18, "C2*": 0.079}, "most_limiting_step": "C2H2* → C2H2(g), in the dose and purge of NH3. Its barrier on the bare face is 3.15 eV. Made ten times faster both ways, it raises the growth a few cycles later from 0.021 to 3.2, the most of 30 tried that pile up no residue. Over the last 20 of 200 more cycles the mean growth is 3.2 with that haste, and 0.021 without."}}, "r²SCAN+rVV10": {"outcomes": {"50 °C": "no growth of Rh", "75 to 375 °C": "no growth of Rh, with solid C favoured", "400 to 650 °C": "self-limited growth"}, "°C": [100, 150, 200, 250, 300, 350, 400], "Rh in a cycle": [0, 0, 0, 0.0057, 0.0054, 0.011, 2.9], "Rh from the precursor alone, with no sink for its carbon": [0, 0, 0, 0, 0, 0, 0], "Rh from the precursor alone, if its residues can form solids, and its carbon graphite, with no barrier": [0, 0, 0.011, 0, 0, 0, 5.7], "still_changing_in_the_last_cycle": "75 °C", "C left in broken ligands by its first dose": [15, 19, 19, 19, 18, 18, 17], "at_375_°C_where_the_cycles_give_no_growth": {"left_on_each_nm2": {"CHCHC*": 5.6, "N*": 0.87, "C*": 0.054}, "most_limiting_step": "C* + N* → CN*, in the dose and purge of NH3. Its barrier on the bare face is 1.82 eV. Made ten times faster both ways, it raises the growth a few cycles later from 0.016 to 2.9, the most of 29 tried that pile up no residue. Over the last 20 of 200 more cycles the mean growth is 2.9 with that haste, and 0.016 without."}}, "optB88-vdW": {"outcomes": {"50 to 350 °C": "no growth of Rh, with solid C favoured", "375 to 650 °C": "self-limited growth"}, "°C": [100, 150, 200, 250, 300, 350, 400], "Rh in a cycle": [0, 0, 0.0058, 0.01, 0, 0.073, 3.4], "Rh from the precursor alone, with no sink for its carbon": [0, 0, 0, 0, 0, 0.0073, 0.031], "Rh from the precursor alone, if its residues can form solids, and its carbon graphite, with no barrier": [0, 0, 0.0061, 0, 0, 5.7, 5.8], "still_changing_in_the_last_cycle": "275 °C", "earlier_cycles_that_did_grow_where_the_last_doesn't,_if_ten_or_more": {"50 °C": 13, "75 °C": 11}, "where_the_layer_swings_from_cycle_to_cycle_so_that_the_last_ones'_mean_is_given": "350 °C", "C left in broken ligands by its first dose": [19, 19, 19, 19, 18, 17, 17], "at_350_°C_where_the_cycles_give_no_growth": {"left_on_each_nm2": {"CHCHC*": 5.2, "N*": 0.55, "C*": 0.41, "C2*": 0.15}}}, "RPBE": {"outcomes": {"50 °C": "no growth of Rh", "75 to 275 °C": "no growth of Rh, with solid C favoured", "300 to 325 °C": "self-limited growth, with solid C favoured", "350 to 650 °C": "self-limited growth"}, "°C": [100, 150, 200, 250, 300, 350, 400], "Rh in a cycle": [0.0057, 0.074, 0.014, 0, 0.25, 2.7, 2.8], "Rh from the precursor alone, with no sink for its carbon": [0, 0.008, 0, 0, 0, 0.011, 0], "Rh from the precursor alone, if its residues can form solids, and its carbon graphite, with no barrier": [0.011, 0, 0, 0, 7.2, 6.4, 8.7], "still_changing_in_the_last_cycle": "175 to 200 °C", "where_the_layer_swings_from_cycle_to_cycle_so_that_the_last_ones'_mean_is_given": "325 °C", "C left in broken ligands by its first dose": [5.0, 14, 14, 14, 14, 14, 12], "at_275_°C_where_the_cycles_give_no_growth": {"left_on_each_nm2": {"CHCHC*": 4.8, "N*": 1.5, "C*": 1.2, "C2*": 0.11}, "most_limiting_step": "C* + N* → CN*, in the dose and purge of NH3. Its barrier on the bare face is 1.58 eV. Made ten times faster both ways, it raises the growth a few cycles later from 0.041 to 0.18, the most of 26 tried that pile up no residue. Over the last 20 of 200 more cycles the mean growth is 0.14 with that haste, and 0.041 without."}}, "rev-vdW-DF2, if every adsorbate crowds every other": {"50 to 375 °C": "no growth of Rh, with solid C favoured", "400 to 475 °C": "unlimited growth, with solid C favoured", "500 to 650 °C": "self-limited growth, with solid C favoured"}}, "one_simulated_cycle": {"about": "Cycle 3 of rev-vdW-DF2's simulation at 400 °C, on each nm². Only the largest amounts are given.", "doses": [{"dose": "RhCp(CO)2", "gases_given_off_less_taken_up": {"CO(g)": 5.9, "H2(g)": 3.6, "RhCp(CO)2(g)": -3.0, "C2H2(g)": 0.4, "HCN(g)": 0.11, "N2(g)": 0.069}, "left_after_its_purge": {"C2*": 2.9, "CHCHC*": 2.6, "C*": 0.81, "CCHCHCHC*": 0.45, "N*": 0.063}}, {"dose": "NH3", "gases_given_off_less_taken_up": {"H2(g)": 330000, "NH3(g)": -220000, "N2(g)": 110000, "HCN(g)": 14, "C2H2(g)": 0.085}, "left_after_its_purge": {"C*": 2.6, "N*": 0.2, "CN*": 0.11, "C2*": 0.064}}]}, "simulated_window_up_to_400_°C": {"rev-vdW-DF2": "375 to 400 °C", "r²SCAN+rVV10": "400 °C", "optB88-vdW": "375 to 400 °C", "RPBE": "350 to 400 °C", "agreement": "All have one, and share 400 °C.", "rev-vdW-DF2, if every adsorbate crowds every other": "none", "what the precursor's own deposition leaves of each window if its carbon can also become graphite with no barrier": {"rev-vdW-DF2": "none", "r²SCAN+rVV10": "none", "optB88-vdW": "none", "RPBE": "none"}, "caveat": "Within rev-vdW-DF2's window, a long dose of the precursor by itself favours solid C. It might go on decomposing on that solid, which the model can't show, so a real window may end far lower.", "solids_within_a_cycle": "At 400 °C rev-vdW-DF2 favours solid C after RhCp(CO)2, by 1.15 eV an atom. The model keeps such atoms on top, for another dose to remove, so a real film may be less pure, or that solid.", "self-limited growth, without the window's other conditions": {"rev-vdW-DF2": "375 to 400 °C", "r²SCAN+rVV10": "400 °C", "optB88-vdW": "375 to 400 °C", "RPBE": "300 to 400 °C"}}}